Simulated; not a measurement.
{"formula": "RbCrCl3", "space_group": "C2/c", "property": "magnetocrystalline anisotropy and orbital moments", "method": {"name": "r²SCAN with spin–orbit coupling, in the projected form, by second variation, without the spins' canting", "program": "dft", "known_error": "Our tests hardly cover such a crystal, and so don't give its error. r²SCAN has no unique form for spins that can tilt. On 60 random magnets with small cells, in the DFT code but with older PAW data and coarser k-meshes, the spin–orbit part in its multicollinear form, which we trust less, differed from the projected form's by a median of 21%, and had the other sign for 6."}, "notes": ["In the calculated order, spins are opposed in all of the Cr1–Cr2 pairs at 3.11 Å. An element's sites are numbered as they come in the structure. The real crystal's pattern can be another.", "The anisotropy is for 0 K, and includes the dipolar energy. We haven't tested the orbital moments against measurements.", "The remaining notes are on the crystal's structure and ground state.", "In our tests on five chlorides and bromides, the gap in r²SCAN with a U was up to 1.5 eV too narrow.", "r²SCAN+U+rVV10 can choose the wrong magnetic order, or give one to a crystal that really has none."], "caution": "Some of these results are doubtful; see the notes after them.", "structure": {"cell": {"a": 12.089, "b": 6.941, "c": 12.392, "beta": 93.18}, "sites": [["Rb", "8f", 0.166, 0.4816, 0.3712], ["Cr", "4a", 0, 0, 0], ["Cr", "4e", 0, 0.9653, 0.25], ["Cl", "8f", 0.0789, 0.2137, 0.1399], ["Cl", "8f", 0.0842, 0.2738, 0.6428], ["Cl", "8f", 0.1674, 0.0145, 0.9073]], "relaxed_in": "r²SCAN+U+rVV10 (U = 1 eV on Cr)", "starting_structure": "a calculated one from the Materials Project"}, "values": {"anisotropy_constant_MJ_per_m3": 0.13, "anisotropy_energy_meV_per_magnetic_atom": 0.1, "easy_axis": "[1 0 0.73]", "hard_axis": "[3 0 −4]", "direction_is_clear_of_the_known_error": null, "orbital_moments_μB": {"spins along [1 0 0.73]": {"Cr1": -0.015, "Cr2": -0.026}, "spins along b": {"Cr1": -0.02, "Cr2": -0.007}}}, "ground_state": {"method": "r²SCAN+U+rVV10", "program": "dft", "energy_above_hull_meV_per_atom": 0, "magnetic_order": "ferrimagnetic", "kind_of_order_is_decided_in_this_method": false}, "notes_on_the_results": {"notes": ["These values may be far off, even in sign, since it is an insulator whose Cr has 4 of one spin's d orbitals, and none of the other's, over 80% full.", "Spin–orbit coupling is added to the collinear state by second variation. In r²SCAN the spin moments within atomic spheres are Cr1 3.39, Cr2 −3.39, Cl3 −0.03 μB. This calculation leaves out the U, so its moments and gap differ from the ground state's. Without spin–orbit coupling, and on a rough k-mesh, the gap is about 1.1 eV.", "The easiest direction comes out as [1 0 0.73]. Spins along b cost 0.103 meV per magnetic atom more, and along [3 0 −4], the hardest, 0.290. The barrier between the first two is K = 0.127 MJ/m³. In our tests on insulators semilocal functionals have missed by as much as this K, so which direction is easiest is in some doubt.", "In meV per magnetic atom, the energy along b less that along [1 0 0.73] is made of +0.124 from spin–orbit coupling in second variation and −0.021 from the dipolar fields between the atoms (without a sample's shape). Half the change in each element's spin–orbit energy is Rb +0.000, Cr +0.137, Cl −0.012. That splits what two elements cause together equally between them, and would add up to the first part if second order were exact.", "Orbital moments are means over a site's atoms, projected on orthogonalised (Löwdin) atomic orbitals, in second variation, and positive where parallel to the atom's spin.", "The dipolar part is summed over the spin density of the run without spin–orbit coupling. It leaves out each atom's field on itself, taking an atom to be all the points that lie nearest to it. With touching spheres as the atoms, it would be −0.019 meV per magnetic atom, in place of −0.021.", "In its projected form, r²SCAN sees the spin density only along the direction that is being tested, so a tilt of the spins away from that direction has no exchange field. Symmetry lets the spins cant when they lie along some of these directions. The projected form leaves out the energy of that canting, which can exceed the whole anisotropy, and reverse its sign. Second variation in the multicollinear form, which includes canting but can also give an ion a false anisotropy, above all one of spin ½, would make the whole energy along b less that along [1 0 0.73] +0.096 meV per magnetic atom, in place of +0.103.", "The finest k-mesh has 192 points, with a smearing of 0.05 eV. The directions are compared by their free energies at that smearing. The PAW data and the cutoff, of 528 eV, are the defaults of the DFT code.", "The remaining notes are on the crystal's structure and ground state.", "Its opposed Cr moments are equal, as in an antiferromagnet, and it counts as ferrimagnetic only because no symmetry relates their sites."]}, "run_times": {"this_property": ["r²SCAN single point (20 atoms, 24 k-points, spin-polarised): 22 s on 8 vCPUs (Intel Xeon).", "NumPy and SciPy, dipolar sum over the spin density: 19 s on 8 vCPUs (Intel Xeon).", "r²SCAN single point with force-theorem magnetic anisotropy, continued from the converged state, 3 runs (20 atoms, 24 k-points, spin-polarised): from 55 s to 3.3 min (192-point k-mesh for the non-self-consistent bands) on 8 vCPUs (Intel Xeon), summing to 6.7 min.", "Together these used 59 vCPU-minutes."]}}